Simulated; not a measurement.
{"formula": "BaNiIr2", "space_group": "R-3m", "property": "orbital make-up of the electronic states", "method": {"name": "r²SCAN, with Löwdin's projections of the states", "program": "our DFT code", "known_error": "In our tests on 61 crystals, our DFT code and VASP agreed within 0.05 eV on a centre and 1 point on a share nine times in ten, but another choice of orbitals often changes a share by 10 to 60% of itself, and typically moves a centre by 0.1 eV, or by 0.3 for an early metal's d and 0.7 for a metal's p."}, "notes": ["Our DFT code projects the states on free atoms' orbitals, made orthogonal by Löwdin's method, and our own script averages over energy, so counts and shares are approximate.", "A shell's centre is the mean energy of the middle 80% of its filled states, over all its element's atoms, and its marks are the means around their 10% and 90% points. Its count includes its share of the bonds, so a formally empty shell has one too.", "Energies are from the Fermi level, and states are counted down to −12 eV, or −17 for Ba 5p. A shell may have gaps between its marks, so its centre is a mean and needn't be a level. Weight in a distant band can pull a mark far out, and the centre too.", "Densities of states are of both spins, and are converged to about 5%, except beside narrow peaks and in dips. Those at the Fermi level are averaged over about 0.1 eV, so beside a steep edge they take in its tail.", "The rest of the states lies in shells that aren't named, such as most elements' outer s, or in no orbital, as between the atoms. Most metals' empty p shells aren't projected on, so their neighbours' counts and shares take in part of that weight.", "The empty d shell of Ba is projected on for the shares, and not for the counts.", "The d shell of Ba is wide enough to take in part of the neighbours' states, so its weight at the Fermi level can be too high.", "These states are calculated without spin–orbit coupling, which would split Ba 5p and Ir 5d.", "The remaining notes are on the crystal's structure and ground state.", "r²SCAN can give a metal moments that are too large, or that the real one lacks, and can choose the wrong order."], "caution": "The crystal's structure or ground state is in some doubt; see the notes after the results.", "structure": {"cell": {"a": 4.336, "c": 16.912}, "sites": [["Ba", "3a", 0, 0, 0], ["Ni", "3b", 0, 0, 0.5], ["Ir", "6c", 0, 0, 0.1788]], "relaxed_in": "r²SCAN", "starting_structure": "a calculated one from the Alexandria database"}, "values": {"filled_shells": {"Ba 5p": {"electrons_per_atom": 6.0, "centre_eV": -13.45, "lower_mark_eV": -13.7, "upper_mark_eV": -13.2}, "Ni 3d": {"electrons_per_atom": 8.8, "centre_eV": -1.77, "lower_mark_eV": -3.9, "upper_mark_eV": -0.5}, "Ir 5d": {"electrons_per_atom": 8.1, "centre_eV": -2.96, "lower_mark_eV": -5.4, "upper_mark_eV": -0.7}}, "states_at_the_fermi_level_per_eV_per_atom": 0.59, "mean_states_per_eV_per_atom_in_ranges_from_the_fermi_level": {"−1.5 to 0 eV": 1.4, "−0.3 to 0 eV": 1.12, "0 to 0.3 eV": 0.52, "0 to 1.5 eV": 0.65}, "shares_at_the_fermi_level_percent": {"Ir 5d": 56, "Ni 3d": 35, "Ba 5d": 3, "the rest": 7}, "states_at_the_fermi_level_per_eV_per_atom_of_its_element": {"Ba 5d": 0.059, "Ni 3d": 0.83, "Ir 5d": 0.66}}, "ground_state": {"method": "r²SCAN", "program": "our DFT code", "energy_above_hull_meV_per_atom": 102, "magnetic_order": "antiferromagnetic", "kind_of_order_is_decided_in_this_method": false}, "notes_on_the_results": {"notes": ["Within 1.5 eV of the Fermi level the density of states, per eV and atom and averaged over about 0.1 eV, is highest (1.84) at −1.20 eV. Within 1.5 eV of the Fermi level it is lowest (0.47) at +0.40 eV.", "The remaining notes are on the crystal's structure and ground state.", "Another structure of this formula, one from Alexandria in space group R3m, lies 37 meV per atom below the crystal.", "The magnetic order is undecided, since the lowest states are too close to rank with confidence."]}, "run_times": {"this_property": ["Our DFT code, r²SCAN single point with density of states, 2 runs (8 atoms, 10×10×10 k-mesh, 18×18×18 k-mesh for the density of states, spin-polarised): 40 to 52 s each on 16 vCPUs (AMD EPYC).", "Of these, the runs added for the analysis of the shells (methods run: r²SCAN) used 14 vCPU-minutes.", "Of these, the runs added for the analysis of the Fermi level (methods run: r²SCAN) used 11 vCPU-minutes.", "A calculation may also rest on runs that weren't added for it."]}}